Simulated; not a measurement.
{"formula": "TiPtGe", "space_group": "F-43m", "property": "point defect", "of": {"defect": "In on Ge's site"}, "method": {"name": "HSE06 supercell at one k-point, with the atoms held where r²SCAN left them after a search in PBEsol, and corrected for its size", "program": "VASP 6.6.1, with our DFT code for the band gap and the permittivities, and pydefect 0.10.1 for the correction", "known_error": "Only two deep acceptors' levels were checked, which were 0.06 and 0.13 eV deeper than measured."}, "notes": ["Charges from +1 to −1 were calculated, in a supercell of 48 atoms whose images lie 10.3 Å apart. There, at one mean-value k-point, away from Γ, VASP relaxed seven defect structures with PBEsol, and then, with r²SCAN, the best at each charge that the defect held. A relaxation stops, often at its first step in the second functional, once it is predicted to gain under 4 meV more in the first or 8 meV in the second, and that gain is counted. One that runs out of steps may have up to 50 meV left. The size correction (after Kumagai and Oba) uses a static permittivity of 22.", "Each charge's spin was chosen in PBEsol, at a k-point that splits degenerate levels, so a higher one may be the true one. Only the nearest neighbours are listed, so longer bonds may be left out.", "The remaining notes are on the crystal's structure and ground state.", "In an intermetallic compound, boride, carbide or silicide of a transition metal, the gap in r²SCAN can be too wide as well as too narrow.", "With spin–orbit coupling a gap in r²SCAN is usually too narrow, so it needn't be nearer the real one than the gap without."], "caution": "Some of these results are doubtful; see the notes after them.", "values": {"host_band_gap_eV": 1.63, "stable_charges": [0, -1], "further_charges_may_be_stable": true, "transition_levels": [{"charges": "0/-1", "above_valence_band_eV": null, "below_conduction_band_eV": null}]}, "structure": {"cell": {"a": 5.948}, "sites": [["Ti", "4a", 0, 0, 0], ["Pt", "4c", 0.25, 0.25, 0.25], ["Ge", "4b", 0.5, 0.5, 0.5]], "relaxed_in": "r²SCAN", "starting_structure": "a calculated one from the Materials Project"}, "ground_state": {"method": "r²SCAN", "program": "our DFT code", "energy_above_hull_meV_per_atom": 0, "magnetic_order": "none"}, "notes_on_the_results": {"notes": ["VASP then ran HSE06 on three of the defect's structures and on the perfect cell, with the atoms held. Those are the states that were stable in r²SCAN or might become so, and the hybrid hasn't tested any other charge. The valence-band top is the perfect cell's highest level, moved by r²SCAN's step from its k-point to the true top, and the gap of 1.6 eV is HSE06's by our DFT code. These values leave out spin–orbit coupling, which narrows the ground state's gap by 0.13 eV.", "A carrier is widely spread in the hybrid. In so small a cell its exchange with itself and the size correction then make its level too deep, so that isn't settled. In our tests such acceptors came out 0.15 to 0.35 eV deeper than measured.", "A charge of +1 isn't counted, since its last carriers are probably the band's own, which only so small a cell holds near the defect.", "As the Fermi level rises through the gap, the defect's charge seems to go from +1 to 0, then −1. (+1/0) isn't settled, and came out 0.05 eV above the valence-band top and 1.57 eV below the conduction-band bottom. (0/−1) isn't settled, and came out 0.14 eV above the valence-band top and 1.49 eV below the conduction-band bottom.", "Counting from the valence-band top, the study from r²SCAN's energies, in the same gap, has (0/−1) shallow, about 0.044 eV from the valence-band top by a hydrogen-like model.", "At a charge of −1, it has 4 Pt at 2.67 Å and 6 Ti at 2.98 Å, where Ge had 4 Pt at 2.58 Å and 6 Ti at 2.97 Å. At a charge of 0, with one unpaired electron and 51% of the atoms' spin on four Ti, it has 4 Pt at 2.67 Å and 6 Ti at 3.00 Å, where Ge had 4 Pt at 2.58 Å and 6 Ti at 2.97 Å. At a charge of +1, with two unpaired electrons, it has 4 Pt at 2.67 Å and 6 Ti at 2.99 to 3.02 Å, where Ge had 4 Pt at 2.58 Å and 6 Ti at 2.97 Å.", "At a charge of +1 and 0 a carrier has a wide orbital, which in so small a cell gains up to 0.16 eV too much by exchange with itself, so it may be bound that much less."]}, "run_times": {"this_property": ["Our DFT code, r²SCAN single point (3 atoms, 6×6×6 k-mesh): 4 s on 4 vCPUs (AMD EPYC).", "Our DFT code, HSE06 single point with band energies (3 atoms, 7×7×7 k-mesh, bands at 3 k-points): 24 s on 16 vCPUs (AMD EPYC).", "Our DFT code, r²SCAN single point with band energies (3 atoms, 7×7×7 k-mesh, bands at 4 k-points): 6 s on 4 vCPUs (AMD EPYC).", "Our DFT code, r²SCAN DFPT Γ-point phonons, permittivity and Born charges with their ground state (3 atoms, 7×7×7 k-mesh, further k-points of its own for the field's response): 13 s on 4 vCPUs (AMD EPYC).", "pydefect, finite-size charge corrections, 9 runs: 2 s each on 4 vCPUs (Intel Xeon), summing to 18 s.", "Its runs, timed or not, include those on the perfect crystal, and the semilocal search for the defect's structures."]}}